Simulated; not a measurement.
{"formula": "CrTiF5", "space_group": "C2/m", "property": "band gap and magnetic moments under pressure", "method": {"name": "r²SCAN+U (U = 1 eV on Cr and 1.4 eV on Ti), from cells of slightly less and more volume with the shape and atoms relaxed, at 0 K", "program": "dft", "known_error": "In our tests of r²SCAN on nine mostly stiff crystals without moments, the gap's dE/d ln V was on average 1.0 eV from the measured one and its dE/dP 7 meV per GPa, though a soft crystal's error per GPa can be many times that, and those tests say nothing of a magnet's slopes."}, "notes": ["The remaining notes are on the crystal's structure and ground state.", "In our tests on five chlorides and bromides, the gap in r²SCAN with a U was up to 1.5 eV too narrow. We have tested no fluoride, whose gap may be several eV too narrow.", "r²SCAN+U can choose the wrong magnetic order, or give one to a crystal that really has none.", "With a U, an order of the d orbitals can distort a crystal far more than it really does."], "caution": "Some of these results are doubtful; see the notes after them.", "values": {"gap_slope_with_pressure_meV_per_GPa": -12.1, "gap_slope_with_log_volume_eV": 0.68, "least_direct_gap_slope_with_log_volume_eV": 0.62, "log_moment_slope_with_log_volume": 0.07, "hydrostatic_bulk_modulus_GPa": 56.0}, "structure": {"cell": {"a": 7.239, "b": 7.772, "c": 3.964, "beta": 114.96}, "sites": [["Cr", "2a", 0, 0, 0], ["Ti", "2b", 0, 0.5, 0], ["F", "2d", 0, 0.5, 0.5], ["F", "4g", 0, 0.2527, 0], ["F", "4i", 0.1942, 0, 0.768]], "relaxed_in": "r²SCAN+U (U = 1 eV on Cr and 1.4 eV on Ti)", "starting_structure": "a calculated one from the Alexandria database"}, "ground_state": {"method": "r²SCAN+U", "program": "dft", "energy_above_hull_meV_per_atom": 17, "band_gap_eV": 2.06, "magnetic_order": "antiferromagnetic"}, "notes_on_the_results": {"notes": ["With 2% less and more volume (steps of 0.02 in ln V), and the shape and atoms relaxed, in the same magnetic order, the pressure changes by +1.23 and −1.01 GPa, which is a bulk modulus of 56.0 GPa. Each 1% of volume changes a by 0.32%, b by 0.14% and c by 0.25%, and the angles too.", "The r²SCAN+U gap changes by −15 meV when squeezed and by +12 meV when stretched, so dE/d ln V is 0.68 eV and dE/dP is −12.1 meV per GPa.", "The least direct gap changes by −14 meV when squeezed and by +11 meV when stretched, so its dE/d ln V is 0.62 eV and its dE/dP is −11.1 meV per GPa.", "The integral of the spin density's size, which is 0.72 μB per atom, changes by −0.15% when squeezed and by +0.14% when stretched, so d ln m/d ln V is 0.07.", "Its elastic constants didn't settle whether the structure is mechanically stable, and these results are for it with its symmetry kept.", "A slope of under 1 eV in the volume is within the method's error, so even its sign is unsure.", "The remaining notes are on the crystal's structure and ground state.", "The crystal's relaxation began in space group Immm with 7 atoms in the primitive cell, and didn't keep that symmetry.", "The lowest calculated mixture of competing phases rests on the fitted energy of Cr, with which that metal's compounds are usually off by 0.1 eV for each of its atoms, and seldom by over 0.3. Alloys and other metal-rich compounds of Cr are left out in r²SCAN+U, and one of them might lower the mixture."]}, "run_times": {"this_property": ["r²SCAN+U relaxation in a fixed cell, 7 runs (14 atoms, 192 k-points, spin-polarised): from 8 s (2 steps) to 21 s (4 steps) on 16 vCPUs (AMD EPYC), summing to 1.8 min.", "r²SCAN+U single point with band energies, 3 runs (14 atoms, 192 k-points, bands at 53 k-points, spin-polarised): 10 to 14 s each on 16 vCPUs (AMD EPYC), summing to 35 s.", "Together these used 37 vCPU-minutes."]}}